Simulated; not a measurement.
{"formula": "NbPt5", "space_group": "Cmmm", "property": "Bader charges", "method": {"name": "r²SCAN, with Bader's analysis of the density", "program": "our DFT code", "known_error": "In our tests on over 100 crystals, our DFT code's and VASP's mean charges of an element differed by 0.01 e in the median, and by about 0.3 e at most, in perchlorates, where our DFT code's match a calculation with all the electrons."}, "notes": ["Sites are numbered by element in the order of the structure's list, and are given only where an element's atoms differ by 0.05 e or more.", "A Bader charge is not an oxidation state: in a salt it's usually smaller, and in an alloy it also counts how the atoms share the space.", "Our own script averages the atoms' charges, and gives any maximum of the density on a bond between two like atoms of a non-metal or metalloid to those atoms.", "Electrons between the atoms, as in an electride, count as an atom's unless the density has a maximum there.", "The values leave out spin–orbit coupling."], "values": {"mean_charges_e": {"Nb": 1.77, "Pt": -0.35}, "charges_of_unlike_sites_e": {"Pt1": -0.45, "Pt2": -0.34, "Pt3": -0.32}, "mean_basin_volumes_Å3": {"Nb": 11.3, "Pt": 16.4}}, "structure": {"cell": {"a": 3.935, "b": 11.855, "c": 4.003}, "sites": [["Nb", "2a", 0, 0, 0], ["Pt", "2c", 0.5, 0, 0.5], ["Pt", "4i", 0, 0.3409, 0], ["Pt", "4j", 0, 0.1647, 0.5]], "relaxed_in": "r²SCAN", "starting_structure": "a calculated one from the Alexandria database"}, "ground_state": {"method": "r²SCAN", "program": "our DFT code", "energy_above_hull_meV_per_atom": 15, "magnetic_order": "none"}, "run_times": {"this_property": ["Our DFT code, r²SCAN single point with Bader charges (6 atoms, 900 k-points): 21 s on 4 vCPUs (AMD EPYC)."]}}